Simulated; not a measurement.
{"formula": "GaPSe2S2", "space_group": "P1", "property": "infrared spectrum", "method": {"name": "r²SCAN+rVV10, from the harmonic vibrations at Γ and the Born charges, with the response to a field in r²SCAN", "program": "dft", "known_error": "In our tests of r²SCAN on 200 measured infrared and Raman lines of 41 crystals, half of the frequencies were within 1.6% and nine in ten within 7%, soft ones worst, but no intensity was compared with a measurement."}, "notes": ["By symmetry, the optical modes are 15A, seen in both Raman and infrared spectra.", "Only a few kinds of bond are examined in naming a mode's motion, so it may also stretch others.", "The lines are at their harmonic, transverse frequencies. Stability away from Γ wasn't calculated. Intensities are areas, averaged over directions and for a mole of the formula as it's written. A relative one has the largest as 100. Only the main shares of the kinetic energy are given.", "The remaining notes are on the crystal's structure and ground state.", "The gap in r²SCAN+rVV10 is typically 20 to 30% too narrow, by our tests."], "caution": "Some of these results are doubtful; see the notes after them.", "structure": {"cell": {"a": 5.628, "b": 5.631, "c": 5.941, "alpha": 117, "beta": 117.19, "gamma": 90.33}, "sites": [["Ga", "1a", 0, 0, 0], ["P", "1a", 0.2349, 0.7563, 0.4998], ["Se", "1a", 0.3641, 0.4119, 0.2489], ["Se", "1a", 0.5903, 0.123, 0.7521], ["S", "1a", 0.1395, 0.6455, 0.7394], ["S", "1a", 0.897, 0.8554, 0.2585]], "relaxed_in": "r²SCAN+rVV10", "starting_structure": "a calculated one from the Open Quantum Materials Database"}, "values": {"infrared_active_lines": 15, "strongest_line_cm-1": 522, "its_intensity_km_per_mol": 399, "total_intensity_km_per_mol": 1864, "highest_polar_longitudinal_frequency_cm-1": 547, "lines": [{"frequency_cm-1": 76, "symmetry": "A", "relative_intensity": 3, "raman_active": true, "kinetic_energy": "Se 77%"}, {"frequency_cm-1": 81, "symmetry": "A", "relative_intensity": 3, "raman_active": true, "kinetic_energy": "Se 58%, S 27%"}, {"frequency_cm-1": 133, "symmetry": "A", "relative_intensity": 13, "raman_active": true, "kinetic_energy": "S 34%, Se 34%, Ga 29%"}, {"frequency_cm-1": 135, "symmetry": "A", "relative_intensity": 9, "raman_active": true, "kinetic_energy": "S 45%, Se 26%, Ga 26%"}, {"frequency_cm-1": 163, "symmetry": "A", "relative_intensity": 4, "raman_active": true, "kinetic_energy": "S 36%, Se 33%, Ga 22%"}, {"frequency_cm-1": 164, "symmetry": "A", "relative_intensity": 12, "raman_active": true, "kinetic_energy": "S 40%, Se 32%, Ga 20%"}, {"frequency_cm-1": 212, "symmetry": "A", "relative_intensity": 7, "raman_active": true, "kinetic_energy": "Se 56%, S 24%, Ga 19%"}, {"frequency_cm-1": 222, "symmetry": "A", "relative_intensity": 2, "raman_active": true, "kinetic_energy": "S 43%, P 24%, Se 19%"}, {"frequency_cm-1": 244, "symmetry": "A", "relative_intensity": 32, "raman_active": true, "kinetic_energy": "Se 56%, Ga 37%"}, {"frequency_cm-1": 285, "symmetry": "A", "relative_intensity": 22, "raman_active": true, "kinetic_energy": "S 41%, Se 35%"}, {"frequency_cm-1": 331, "symmetry": "A", "relative_intensity": 46, "raman_active": true, "kinetic_energy": "S 73%, Ga 21%"}, {"frequency_cm-1": 348, "symmetry": "A", "relative_intensity": 38, "raman_active": true, "kinetic_energy": "S 76%"}, {"frequency_cm-1": 418, "symmetry": "A", "relative_intensity": 81, "raman_active": true, "kinetic_energy": "P 80%"}, {"frequency_cm-1": 504, "symmetry": "A", "relative_intensity": 94, "raman_active": true, "kinetic_energy": "P 59%, S 38%", "motion": "stretches P–S"}, {"frequency_cm-1": 522, "symmetry": "A", "relative_intensity": 100, "raman_active": true, "kinetic_energy": "P 59%, S 40%", "motion": "stretches P–S"}]}, "ground_state": {"method": "r²SCAN+rVV10", "program": "dft", "energy_above_hull_meV_per_atom": 2, "magnetic_order": "none"}, "notes_on_the_results": {"notes": ["The second strongest line, at 504 cm⁻¹, is 94% as strong as the strongest, so a small error could make them change places.", "The Born charges, as means over directions and each element's atoms, are 2.76 for Ga, 2.81 for P, −1.18 for Se and −1.60 for S. A line's dipole needn't follow from the mean Born charges, since their principal values run from −1.99 to −0.48 for Se and from −2.64 to −0.90 for S."]}, "run_times": {"this_property": ["r²SCAN+rVV10 finite-difference Γ-point phonons with their ground state (6 atoms, 120 k-points): 2.1 min on 16 vCPUs (Intel Xeon).", "r²SCAN DFPT permittivity and Born charges with their ground state (6 atoms, 120 k-points, further k-points of its own for the field's response): 19 s on 16 vCPUs (Intel Xeon).", "Together these used 38 vCPU-minutes."]}}